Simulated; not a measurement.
{"formula": "Ag2Nb4O11", "space_group": "Cc", "property": "surface energy and band edges", "of": {"face": "(1 1 0)", "terminations": ["Ag, with NbO3 at 0.30 Å beneath it as cut", "O, with Nb at 0.45 Å beneath it as cut"]}, "method": {"name": "r²SCAN on a slab", "program": "dft"}, "notes": ["The cut isn't flat, but goes round some atoms.", "The slab's two sides differ, so its energy and stress are their means, and any pair of numbers is in the order of the terminations.", "The slab is bare and stoichiometric. A learned potential (PET-OMat) chose its cut.", "The remaining notes are on the crystal's structure and ground state.", "r²SCAN puts Cu's and Ag's filled d levels too high, so such a compound's gap is typically 0.8 to 1.5 eV too narrow, and can close."], "caution": "Some of these results are doubtful; see the notes after them.", "structure": {"cell": {"a": 11.048, "b": 6.106, "c": 12.822, "beta": 105.65}, "sites": [["Ag", "4a", 0, 0.2367, 0], ["Ag", "4a", 0.1588, 0.261, 0.4807], ["Nb", "4a", 0.0746, 0.3765, 0.7466], ["Nb", "4a", 0.2464, 0.0732, 0.2343], ["Nb", "4a", 0.3349, 0.2384, 0.9938], ["Nb", "4a", 0.3915, 0.4244, 0.7357], ["O", "4a", -0.0094, 0.3656, 0.5728], ["O", "4a", 0.0692, 0.019, 0.7362], ["O", "4a", 0.1474, 0.3645, 0.8943], ["O", "4a", 0.1831, 0.3617, 0.231], ["O", "4a", 0.2315, 0.087, 0.0744], ["O", "4a", 0.2259, 0.2558, 0.7044], ["O", "4a", 0.3022, 0.0071, 0.3871], ["O", "4a", 0.3385, 0.4896, 0.5774], ["O", "4a", 0.4087, 0.2452, 0.2587], ["O", "4a", 0.3999, 0.4142, 0.8885], ["O", "4a", 0.4534, 0.1353, 0.7358]], "relaxed_in": "r²SCAN", "starting_structure": "a measured one from the Crystallography Open Database", "slab": {"atoms": 102, "thickness_A": 15.9, "surface_cell": {"a": 6.31, "b": 12.82, "gamma": 103.7}}}, "values": {"mean_surface_energy_J_per_m2": null, "ionisation_energy_eV": null, "electron_affinity_eV": null}, "ground_state": {"method": "r²SCAN", "program": "dft", "energy_above_hull_meV_per_atom": 4, "magnetic_order": "none"}, "notes_on_the_results": {"notes": ["As cut, the slab has an electric field inside, from a polar cut or from charge that passes between its sides, and it wasn't relaxed. Another termination of this face needn't have one. Such a field tilts a slab's levels, and makes its energy depend on its thickness. So its figures are unreliable, and none is given as a value.", "The cut breaks 12.7 Nb–O (1.89 to 2.63 Å) and 7.6 Ag–O (2.47 to 2.76 Å) bonds per nm², besides 1.3 Ag–O (2.99 Å) contacts, for the two new faces together."], "on_the_method": {"known_error": "None applies, since it gives no value."}}, "run_times": {"this_property": ["The learned potential PET-OMat, first guess at the structure, which DFT may not use (34 atoms): 19 s on 4 vCPUs (AMD EPYC).", "The learned potential PET-OMat, screening and relaxations of candidate slabs, 7 runs: from 2.5 min (at most 128 atoms, 1 face) to 13 min (at most 128 atoms, 12 faces) on 16 vCPUs (AMD EPYC), summing to 34 min.", "r²SCAN single point, 29 runs: from 17 s (34 atoms, 40 k-points) to 14 min (170 atoms, 36 k-points, cell with vacuum) on 16 vCPUs (AMD EPYC), summing to 98 min.", "r²SCAN single point with band energies (34 atoms, 24 k-points, bands at 1 k-point): 27 s on 4 vCPUs (AMD EPYC).", "HSE06 single point with band energies (34 atoms, 24 k-points, bands at 3 k-points): 69 s on 16 vCPUs (AMD EPYC).", "Together these used 35 vCPU-hours.", "These runs were for 11 cuts of its faces together."]}}